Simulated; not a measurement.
{"formula": "Lu3Al5O12", "space_group": "Ia-3d", "property": "orbital make-up of the electronic states", "method": {"name": "r²SCAN, with Löwdin's projections of the states", "program": "our DFT code", "known_error": "In our tests on 61 crystals, our DFT code and VASP agreed within 0.05 eV on a centre and 1 point on a share nine times in ten, but another choice of orbitals often changes a share by 10 to 60% of itself, and typically moves a centre by 0.1 eV, or by 0.3 for an early metal's d and 0.7 for a metal's p."}, "notes": ["Our DFT code projects the states on free atoms' orbitals, made orthogonal by Löwdin's method, and our own script averages over energy, so counts and shares are approximate.", "A shell's centre is the mean energy of the middle 80% of its filled states, over all its element's atoms, and its marks are the means around their 10% and 90% points. Its count includes its share of the bonds, so a formally empty shell has one too.", "What a shell has below the lowest energy that is counted, as in the 2s bands of N, O and F, is left out, so its count can be short.", "Energies are from the valence-band top, and states are counted down to −12 eV. A shell may have gaps between its marks, so its centre is a mean and needn't be a level. Weight in a distant band can pull a mark far out, and the centre too.", "The shares of the highest filled and the lowest empty state are means over any states that are degenerate with them. Those within 0.3 eV can differ, since a flatter band nearby can outweigh that state.", "The rest of the states lies in shells that aren't named, such as most elements' outer s, or in no orbital, as between the atoms. Most metals' empty p shells aren't projected on, so their neighbours' counts and shares take in part of that weight.", "The d shell of Lu is wide enough to take in part of the neighbours' states, so its weight in the filled states can be too high.", "r²SCAN puts Lu's filled 4f levels too high, so their centre is too shallow, and their share of the highest filled states can be too high.", "These states are calculated without spin–orbit coupling, which would split Lu 4f.", "The remaining notes are on the crystal's structure and ground state.", "The gap in r²SCAN is typically 20 to 30% too narrow, by our tests."], "values": {"filled_shells": {"Lu 5d": {"electrons_per_atom": 1.2, "centre_eV": -2.72, "lower_mark_eV": -5.0, "upper_mark_eV": -0.8}, "Lu 4f": {"electrons_per_atom": 14.0, "centre_eV": -1.54, "lower_mark_eV": -1.9, "upper_mark_eV": -1.0}, "Al 3p": {"electrons_per_atom": 0.7, "centre_eV": -3.42, "lower_mark_eV": -4.9, "upper_mark_eV": -1.5}, "O 2p": {"electrons_per_atom": 5.1, "centre_eV": -2.21, "lower_mark_eV": -4.6, "upper_mark_eV": -0.5}}, "shares_within_0.3_eV_of_the_valence_band_top_percent": {"O 2p": 79, "Lu 4f": 16, "Lu 5d": 2, "Al 3p": 1, "the rest": 2}, "shares_within_0.3_eV_of_the_conduction_band_bottom_percent": {"Lu 5d": 80, "O 2p": 10, "Al 3p": 5, "the rest": 5}, "shares_of_the_highest_filled_state_percent": {"O 2p": 77, "Lu 4f": 17, "Lu 5d": 3, "the rest": 2}, "shares_of_the_lowest_empty_state_percent": {"Lu 5d": 80, "O 2p": 9, "Al 3p": 6, "the rest": 5}}, "structure": {"cell": {"a": 11.898}, "sites": [["Lu", "24c", 0.125, 0, 0.25], ["Al", "16a", 0, 0, 0], ["Al", "24d", 0.375, 0, 0.25], ["O", "96h", 0.0298, 0.0522, 0.6495]], "relaxed_in": "r²SCAN", "starting_structure": "a calculated one from the Materials Project"}, "ground_state": {"method": "r²SCAN", "program": "our DFT code", "energy_above_hull_meV_per_atom": 0, "magnetic_order": "none"}, "run_times": {"this_property": ["Our DFT code, r²SCAN single point with density of states (80 atoms, 3×3×3 k-mesh, 7×7×7 k-mesh for the density of states): 76 s on 16 vCPUs (AMD EPYC)."]}}